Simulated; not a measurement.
{"formula": "IrPtGe2", "space_group": "Pmn2_1", "property": "Mössbauer parameters", "of": {"nucleus": "193Ir"}, "method": {"name": "r²SCAN", "program": "dft", "known_error": "These runs use's own PAW data, which differ from the ground state's."}, "notes": ["Spin–orbit coupling is left out, which can move the gradients at and beside Ir and Pt. In our tests it moved some heavy elements' by next to nothing, and Bi's in Bi₂Se₃ by over half."], "values": {"sites": {"Ir": {"isomer_shift_mm_per_s": -0.85, "quadrupole_splitting_mm_per_s": 1.74, "Vzz_1e21_V_per_m2": 11.1, "asymmetry": 0.34, "Vzz_axis": "along a"}}}, "structure": {"cell": {"a": 3.678, "b": 5.551, "c": 6.234}, "sites": [["Ir", "2a", 0, 0.2473, 0], ["Pt", "2a", 0, 0.7493, 0.0967], ["Ge", "2a", 0, 0.4415, 0.3797], ["Ge", "2a", 0, 0.9355, 0.7126]], "relaxed_in": "r²SCAN", "starting_structure": "a calculated one from the Open Quantum Materials Database"}, "ground_state": {"method": "r²SCAN", "program": "dft", "energy_above_hull_meV_per_atom": 7, "magnetic_order": "none"}, "notes_on_the_results": {"notes": ["The parameters are for atoms at rest. Velocities are for the γ ray of 73 keV. The splitting has the sign of eQVzz, for the ground level's tabulated quadrupole moment Q of +751 mb (Stone, IAEA, INDC(NDS)-0833, 2021).", "By Löwdin's projections in the DFT code, Ir's d orbitals hold 8.11 electrons, and dxy + dx²−y² − (dxz + dyz)/2 − dz² is −0.09, with z along the axis of Vzz. These counts move charge from anions to cations, so they compare only between sites with like neighbours, and to about 0.03 electron. A positive imbalance makes Vzz more positive, but uneven p orbitals, which aren't counted, often outweigh it.", "The isomer shift is against Ir metal, from the density at the nucleus by a straight line that is fitted to the measured shifts of 7 sites. So few sites make the known error itself unsure, and five of them are complex ions, which we calculated in salts of our own choice.", "The remaining notes are on the crystal's structure and ground state.", "The crystal lies 7 meV per atom above another structure of this formula, one from OQMD in space group Pmc2_1."]}, "run_times": {"this_property": ["r²SCAN single point with electric field gradients (8 atoms, 3,168 k-points): 3.6 min on 4 vCPUs (Intel Xeon).", "r²SCAN single point with electric field gradients on a coarser k-mesh as a check (8 atoms, 1,344 k-points): 1.7 min on 4 vCPUs (Intel Xeon).", "r²SCAN single point (8 atoms, 700 k-points): 75 s on 4 vCPUs (Intel Xeon).", "Together these used 26 vCPU-minutes."]}}